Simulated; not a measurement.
{"step": "C2* → 2 C*", "face": "MnP-type RhSi(011)", "about": "Part of a network of reactions for the thermal atomic layer deposition of RhSi on itself. The slab was cut from the crystal at rev-vdW-DF2's lattice (a = 5.570, b = 3.107, c = 6.393 Å), and is 7.0 Å thick, with its lowest 50% of atoms held and Si outermost. In rev-vdW-DF2 it had the lowest surface energy of 38 endings of 9 low-index faces that aren't polar, each in its smallest cell, at chemical potentials midway between those of the film's equilibria with its two neighbouring solids. In rev-vdW-DF2's tests of this slab with Cl, CO and an adatom, a finer k-mesh than the energies' moved an energy of adsorption by up to 0.02 eV (1.2%), and more held layers by 0.05 eV (3.8%), where the percentages are of those energies' mean size. The film is taken to be this form of the crystal, though it may grow in another, or be amorphous.", "method": "Plane-wave PAW DFT in our DFT code. rev-vdW-DF2 made the structures and vibrations, from starts that learned potentials proposed, and r²SCAN+rVV10, optB88-vdW and RPBE are single points on those structures. optB88-vdW is close kin to rev-vdW-DF2, so their agreement shows little, and RPBE has no dispersion, so it binds large fragments too weakly. A star marks what is adsorbed. Each fragment is alone in its cell on a clean face, where a film that grows is crowded and rough. Energies are electronic, with no zero-point energy unless they say so. The slab is Rh48Si48, with its lowest 48 atoms held, in a cell of 1.58 nm² by 22.5 Å, with a dipole correction. Its k-mesh is 2×2 shifted for structures and 2×2 shifted for energies, which are extrapolated from a Gaussian smearing of 0.2 eV. Each energy had a search for lower electronic states. rev-vdW-DF2's also tested for a magnet, and the other methods have spin only where it found one. Wavenumbers are with the slab held still, so by the reduced mass the stretch of a bond to one of its atoms is too low, by up to about half where that atom is much the lighter. Reactants and products are each at their lowest found, and apart, from runs that aren't among those timed here. Atoms count as bonded within 1.22 times the sum of their covalent radii plus 0.1 Å, and hollows of different stacking aren't told apart.", "search": "The learned potential PET-MAD began 18 scans and 40 guesses with the bonds half made, and refined the lowest, which it also tried at 24 other places. Another learned potential climbed from 32 copies of the lowest tops. DFT tried 4 of the lowest paths, and a lower one may exist. Moves between sites and conformers are taken to be faster than the step. One calculator jumped between all these structures, which is the likely cause of any warning on its trajectory's energy.", "known_errors": ["Against 15 barriers of small molecules on Ru, Rh, Ir and NiAl, derived from measurements (three are those of functionals that match molecular beams, one of them RPBE), the mean absolute error was 0.41 eV (46% of the mean size) in rev-vdW-DF2, 0.50 (55%) in r²SCAN+rVV10, 0.35 (39%) in optB88-vdW and 0.16 (18%) in RPBE. On average rev-vdW-DF2 put the 7 from the gas 0.56 eV (77%) too low, the 5 splittings on the surface 0.29 eV (31%) too low and the 3 recombinations 0.28 eV (22%) too high. In rev-vdW-DF2, 29 differences between them of over 0.2 eV (0.87 on average) were 58% off, and 86% had the right sign. So rev-vdW-DF2 missed our pass mark (0.2 eV and 25%, with differences under 50% off and 85% right in sign). RPBE met it. Trends between faces are barely tested. No measured case had a halogen, a precursor or a large ligand, or was on Mo or a silicide.", "No measured case had B, Si, P, a bare cluster or a C–C scission, and the error in an energy of formation grows with each atom.", "A random 162 steps were searched again on PET-MAD alone, about three times as hard and from another seed. In rev-vdW-DF2 its top was over 0.1 eV lower (about 14% of a typical barrier) in 24, and that much higher in 11. Only 10 of the lower ones were converged saddles that lead to the products, and those were at most 0.5 eV lower.", "As a test of the program alone, VASP made r²SCAN+rVV10 single points on the same structures for 1099 steps of smaller fragments without spin. Its barriers differed from our DFT code's by a mean 0.004 eV (0.6% of their mean size), and by at most 0.03."], "outcome": "The top is a saddle that was converged on DFT's forces, with a negative curvature along its mode. DFT relaxations from its two sides gave the structures before and after it. Those could stop at 0.05 eV/Å, so either may be a shelf and no true minimum.", "top_above_the_reactants_eV": {"rev-vdW-DF2": 2.64, "r²SCAN+rVV10": 3.04, "optB88-vdW": 2.59, "RPBE": 2.7, "range": "0.45 eV, 16% of their mean size (0.45 eV without RPBE)"}, "reaction_energy_eV": {"rev-vdW-DF2": 1.3, "r²SCAN+rVV10": 1.41, "optB88-vdW": 1.32, "RPBE": 1.26, "range": "0.15 eV, 11% of their mean size (0.11 eV without RPBE)", "signs": "agree"}, "rates": {"about": "By transition-state theory, at kT/h over the highest in free energy of the top and the two sides, with no tunnelling, diffusion or count of equivalent paths. Where two fragments meet, a constant is per site, and is to be multiplied by both coverages. The adsorbate's atoms vibrate harmonically on a rigid slab, with imaginary modes and those under 50 cm⁻¹ raised to that, which understates the entropy of what is loosely bound.", "°C": [200, 300, 400], "forward": {"rev-vdW-DF2_zero_point_change_to_the_top_eV": -0.08, "rev-vdW-DF2_prefactor_over_the_top_at_300_°C_per_s": "6.5e+12", "log10_rate_constant_per_s": {"rev-vdW-DF2": [-14.6, -9.8, -6.4], "r²SCAN+rVV10": [-18.8, -13.2, -9.3], "optB88-vdW": [-14.0, -9.3, -5.9], "RPBE": [-15.2, -10.3, -6.8], "range": [4.8, 3.9, 3.4], "range_without_RPBE": [4.8, 3.9, 3.4]}}, "backward": {"rev-vdW-DF2_zero_point_change_to_the_top_eV": -0.05, "rev-vdW-DF2_prefactor_over_the_top_at_300_°C_per_s": "1.1e+13", "log10_rate_constant_per_s": {"rev-vdW-DF2": [-0.8, 1.7, 3.4], "r²SCAN+rVV10": [-3.8, -0.8, 1.3], "optB88-vdW": [0.0, 2.3, 3.9], "RPBE": [-1.9, 0.8, 2.6], "range": [3.8, 3.1, 2.6], "range_without_RPBE": [3.8, 3.1, 2.6]}}}, "in_rev-vdW-DF2": {"apart": {"C2*": "C to 2 Rh and 1 Si (×2)", "C*": "C to 2 Rh and 2 Si"}, "along_the_path": {"before": {"eV_against_the_top_on_the_structures_mesh": -2.63, "parting_C1–C2_Å": 1.3, "bonded": "C to 2 Rh and 1 Si (×2)"}, "top": {"eV_against_the_top_on_the_structures_mesh": 0.0, "parting_C1–C2_Å": 1.83, "bonded": "C to 2 Rh and 1 Si; C to 2 Rh and 2 Si"}, "after": {"eV_against_the_top_on_the_structures_mesh": -1.01, "parting_C1–C2_Å": 2.93, "bonded": "C to 3 Rh and 1 Si; C to 2 Rh and 2 Si"}}, "at_the_top": {"bonds_to_the_slab_Å": {"C1–Si(s)": [1.87], "C1–Rh(s)": [2.03, 2.1], "C2–Si(s)": [1.84, 1.91], "C2–Rh(s)": [2.17, 2.19]}, "own_bonds_Å": {"C1–C2": 1.83}, "bader_charge_e": -2.27, "bader_charges_e": {"C1": -0.86, "C2": -1.41}, "work_function_eV": {"clean": 4.84, "with_it": 4.91}, "d_band_centre_of_the_bonded_atoms_when_clean_eV": -2.07, "largest_move_of_a_slab_atom_Å": 1.86, "wavenumbers_cm-1": "208i 238 307 404 644 687", "structure_Å": "C1 0.00 0.00 0.25; C2 -0.91 -1.43 0.93; Rh(s) 0.26 -1.66 -0.88; Rh(s) 1.81 0.71 -0.55; Si(s) -1.27 0.33 1.59; Rh(s) -2.32 -0.68 -0.57; Si(s) -1.71 -2.95 0.26"}}, "notes_on_the_results": {"doubts": ["The top moves an atom of the slab by 1.86 Å, so it doesn't simply lie on the face as that was cut."]}, "run_times": ["a search for a fragment's poses with the learned potential PET-MAD (98 atoms): 117 s on 16 vCPUs (AMD EPYC).", "a search for a step's saddles with the learned potential PET-MAD (98 atoms): 901 s on 16 vCPUs (Intel Xeon).", "rev-vdW-DF2 search for a saddle and its ends in our DFT code, with the learned potential PET-MAD choosing the steps, 2 runs (98 atoms): 629 to 933 s each on 16 vCPUs (AMD EPYC).", "rev-vdW-DF2 relaxation of a slab in our DFT code (96 atoms): 34 s on 16 vCPUs (AMD EPYC).", "rev-vdW-DF2 single point on a slab in our DFT code, with a search for lower electronic states, 3 runs (96 to 98 atoms): 20 to 297 s each on 16 vCPUs (AMD EPYC, Intel Xeon).", "r²SCAN+rVV10 single point on a slab in our DFT code, with a search for lower electronic states, 2 runs (96 to 98 atoms): 98 to 119 s each on 16 vCPUs (AMD EPYC).", "optB88-vdW single point on a slab in our DFT code, with a search for lower electronic states, 2 runs (96 to 98 atoms): 34 to 51 s each on 16 vCPUs (AMD EPYC).", "RPBE single point on a slab in our DFT code, with a search for lower electronic states, 2 runs (96 to 98 atoms): 19 s each on 16 vCPUs (AMD EPYC).", "searches for saddles and their ends with a learned potential, and not DFT (98 atoms): 16 s on one shared H100.", "rev-vdW-DF2 force constants of an adsorbate by finite differences in our DFT code (98 atoms): 188 s on 16 vCPUs (AMD EPYC)."]}